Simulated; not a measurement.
{"formula": "Th2N2Se", "space_group": "P-3m1", "property": "large polarons", "method": {"name": "r²SCAN, by Fröhlich's model and Feynman's solution of it, from the band masses, the Born charges and the vibrations at Γ", "program": "dft", "known_error": "In our tests on six simple semiconductors and halides, the electrons' coupling lay within 20% of the value that follows from measurements in five (listed by Devreese, arXiv:cond-mat/0004497) and was half of it in CuCl (whose measured phonon we took from memory), and holes, edges of d or f bands and compounds of Pb, Bi or Po weren't tested."}, "notes": ["Spin–orbit coupling is left out. Where an edge is made of the levels of Th or Se, other than s levels, it can change that carrier's mass severalfold, and the other values change with the mass.", "Masses are in electron masses, at the polar phonons' energy from each band edge, and α is the Fröhlich coupling. The model leaves out short-range forces, which can trap a carrier whatever its α.", "The remaining notes are on the crystal's structure and ground state.", "The gap in r²SCAN is typically 20 to 30% too narrow, by our tests."], "caution": "The crystal's structure or ground state is in some doubt; see the notes after the results.", "structure": {"cell": {"a": 4.04, "c": 7.194}, "sites": [["Th", "2d", "1/3", "2/3", 0.2966], ["N", "2d", "1/3", "2/3", 0.6259], ["Se", "1a", 0, 0, 0]], "relaxed_in": "r²SCAN", "starting_structure": "a calculated one from the Materials Project"}, "values": {"electron_frohlich_coupling": 1.11, "electron_polaron_binding_meV": 61, "electron_polaron_mass_m_e": 0.75, "hole_frohlich_coupling": 1.59, "hole_polaron_binding_meV": 86, "hole_polaron_mass_m_e": 1.5, "mean_longitudinal_polar_phonon_meV": 54}, "ground_state": {"method": "r²SCAN", "program": "dft", "energy_above_hull_meV_per_atom": 0, "magnetic_order": "none"}, "notes_on_the_results": {"notes": ["ε∞ is 7.39 and ε₀ is 21.5, and 1/ε∞ − 1/ε₀, as a mean over directions, is 0.0889. The longitudinal polar modes that screen most lie between 21 and 74 meV. One mean stands for them only roughly.", "Electrons, at Γ: the conductivity mass is 0.61, and α uses ⟨√m⟩² = 0.59. Summed over the polar modes, α is 1.11, and with a mean phonon of 54 meV the length √(ħ/2mω) is 10.9 Å. The polaron is bound by 61.2 meV, and its mass is 0.75.", "Holes, at K: the conductivity mass is 0.98, and α uses ⟨√m⟩² = 1.2. Summed over the polar modes, α is 1.59, and with a mean phonon of 53 meV the length √(ħ/2mω) is 7.8 Å. The polaron is bound by 86.2 meV, and its mass is 1.5. With the band's anisotropy, the coupling adds to the polaron's mass, to first order, as α = 2.14 would in a round band. By direction and band, the masses run from about 0.59 to 19 or more, so one mass stands for them only roughly. The band is no ellipsoid, and by a rough estimate its warping could change the polaron's mass by a tenth to a fifth.", "Each band within 0.12 eV of an edge is calculated out to 0.4 Å⁻¹ from it, and interpolated smoothly between the calculated directions. The conductivity mass is from the carriers' mean squared speed in those bands, by Boltzmann's weights. Their kT is set to two fifths of the phonons' energy, so that a parabolic band's current would be carried at that energy.", "For the coupling and the range of masses, a band is taken as a parabola in each direction, which understates α and the polaron's mass where it flattens further out. Where it doesn't reach the phonons' energy, the parabola is fitted where it comes nearest to that, and is rough. In the coupling, a split-off band counts by its Boltzmann factor at 300 K, or is left out if it's over 0.04 eV away and flat in some direction. A polaron's mass is the conductivity mass times the factor that Feynman's whole solution gives for the ellipsoid that best fits its band.", "The remaining notes are on the crystal's structure and ground state.", "Learned potentials relaxed some other structures of this formula and put them higher, and DFT didn't calculate them, so one may still be lower."]}, "run_times": {"this_property": ["r²SCAN DFPT Γ-point phonons, permittivity and Born charges with their ground state (5 atoms, 196 k-points, further k-points of its own for the field's response): 24 s on 16 vCPUs (Intel Xeon).", "r²SCAN single point with band energies, 3 runs (5 atoms, 144 k-points): from 8 s (bands at 8 k-points) to 12 s (bands at 70 k-points) on 4 vCPUs (Intel Xeon), summing to 30 s.", "Together these used 8.4 vCPU-minutes."]}}